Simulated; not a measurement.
{"formula": "Ba2Zn3GaAl4", "space_group": "P-4m2", "property": "relaxed structure and formation energy", "method": {"name": "r²SCAN", "program": "dft", "known_error": "On alloys and other crystals with few anions or none in our tests, it missed measured formation enthalpies by 0.05 eV per atom and volumes by 1.5% on average. Its competing phases and elements may have used any of our builds. Put on one zero, their energies agreed within 0.13 meV per atom in nine of ten, but about one magnetic run in fifty ended in another state."}, "notes": ["A learned potential took the relaxation's first steps, and DFT finished it. No distortion of lower symmetry was looked for, except any that an order of spins or orbitals brings, so the crystal may be unstable against one.", "The hull is built from a list of measured and predicted phases of these elements, in the same method. Most of those were relaxed by a learned potential and then loosely by DFT, which in a few left the potential's cell as it was.", "The states at the Fermi level are averaged over about 0.1 eV.", "A label such as Zn1 counts that element's sites, in the structure's order.", "The formation energy is relative to bcc Ba, hcp Zn, α-Ga and fcc Al.", "Our list of phases has no other structure of this formula, so none was compared."], "structure": {"cell": {"a": 4.466, "c": 11.251}, "sites": [["Ba", "2g", 0, 0.5, 0.2468], ["Zn", "1a", 0, 0, 0], ["Zn", "2g", 0, 0.5, 0.6309], ["Ga", "1b", 0.5, 0.5, 0], ["Al", "1c", 0.5, 0.5, 0.5], ["Al", "1d", 0, 0, 0.5], ["Al", "2g", 0, 0.5, 0.8718]], "relaxed_in": "r²SCAN", "before_relaxation": {"source": "a calculated one from the Alexandria database", "space_group": "P-4m2", "cell": {"a": 4.511, "c": 11.238}, "sites": [["Ba", "2g", 0, 0.5, 0.2468], ["Zn", "1a", 0, 0, 0], ["Zn", "2g", 0, 0.5, 0.6319], ["Ga", "1b", 0.5, 0.5, 0], ["Al", "1c", 0.5, 0.5, 0.5], ["Al", "1d", 0, 0, 0.5], ["Al", "2g", 0, 0.5, 0.8714]]}}, "values": {"formation_energy_eV_per_atom": -0.297, "energy_above_hull_meV_per_atom": 34, "cohesive_energy_eV_per_atom": 2.87, "band_gap_eV": 0.0, "states_at_fermi_level_per_eV_per_atom": 0.34, "unenhanced_sommerfeld_coefficient_mJ_per_K2_per_mol_of_atoms": 0.81, "density_g_per_cm3": 4.8, "volume_Å3_per_atom": 22.44, "magnetic_order": "none", "dimensions_of_bonding": 3, "is_polar": false, "nearest_neighbours_Å": {"Ga–Al": 2.66, "Zn–Al": 2.66, "Ba–Al": 3.43}, "neighbours": {"Ba": "8 Al (4 at 3.43 and 4 at 3.62 Å), 6 Zn (4 at 3.44 and 2 at 3.56 Å) and 2 Ga at 3.56 Å", "Zn1": "4 Al at 2.66 Å, 4 Ga at 3.16 Å and 4 Ba at 3.56 Å [distorted cuboctahedron]", "Zn2": "5 Al (4 at 2.67 and 1 at 2.71 Å) and 4 Ba at 3.44 Å", "Ga": "4 Al at 2.66 Å, 4 Zn at 3.16 Å and 4 Ba at 3.56 Å [distorted cuboctahedron]", "Al1 and Al2": "4 Zn at 2.67 Å, 4 Al at 3.16 Å and 4 Ba at 3.62 Å [distorted cuboctahedron]", "Al3": "3 Zn (2 at 2.66 and 1 at 2.71 Å), 2 Ga at 2.66 Å and 4 Ba at 3.43 Å"}, "lowest_mixture_of_other_formulas": [{"formula": "BaZnGaAl2", "space_group": "I4mm", "share_of_atoms": 0.454, "formation_energy_eV_per_atom": -0.378, "structure_is_from": "OQMD"}, {"formula": "BaZnAl3", "space_group": "I4mm", "share_of_atoms": 0.314, "formation_energy_eV_per_atom": -0.29, "structure_is_by_analogy": true}, {"formula": "Ba2Zn9Al", "space_group": "C2", "share_of_atoms": 0.195, "formation_energy_eV_per_atom": -0.272, "structure_is_from": "our own calculations"}, {"formula": "Ba3Ga2Al3", "space_group": "P6_3/mmc", "share_of_atoms": 0.037, "formation_energy_eV_per_atom": -0.426, "structure_is_from": "the Materials Project"}], "energy_above_that_mixture_meV_per_atom": 34}, "notes_on_the_results": {"notes": ["No lower state came from starting with parallel spins."]}, "run_times": {"relaxation_and_ground_state": ["The learned potential PET-MAD, first guess at the structure, which DFT may not use (10 atoms): 9 s on 4 vCPUs (Intel Xeon).", "r²SCAN single point, 5 runs (10 atoms): from 13 s (144 k-points, light settings) to 22 s (144 k-points, spin-polarised, light settings) on 4 vCPUs (AMD EPYC), summing to 93 s.", "r²SCAN relaxation, 2 runs (10 atoms, 5 steps): 11 s (196 k-points) and 16 s (384 k-points) on 16 vCPUs (AMD EPYC).", "r²SCAN single point with band energies (10 atoms, 196 k-points, bands at 121 k-points): 10 s on 16 vCPUs (AMD EPYC).", "Together these used 17 vCPU-minutes."]}}